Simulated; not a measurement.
{"formula": "C10H8F5O4Re", "space_group": "P-1", "property": "effective masses", "method": {"name": "r²SCAN+rVV10 without spin–orbit coupling or phonons, as the bare bands' conductivity masses, averaged over each edge's carriers at 300 K", "program": "The DFT code and BoltzTraP2 26.3.1"}, "notes": ["A carrier's mass is the harmonic mean over directions.", "The distance to the next band is the least at one k-point, among the states within 0.1 eV of the edge.", "A density-of-states mass gives the effective density of states at 300 K, and can lie under the conductivity mass where a band isn't parabolic.", "Spin–orbit coupling on its heavy atoms can change the masses markedly.", "Values are capped at 50 mₑ. A heavier mass is only rough, and the interpolation's noise can make it far too light.", "Coordinates of k are in the reciprocal axes of the conventional cell.", "The remaining notes are on the crystal's structure and ground state.", "In a crystal of molecules, the gap in r²SCAN+rVV10 was typically 35 to 45% narrower than by G₀W₀ in our tests."], "caution": "Some of these results are doubtful; see the notes after them.", "values": {"electron_mass_mₑ": 23, "electron_masses_by_direction_mₑ": {"at 16° from the normal to the ac plane": 12, "at 14° from [101]": 31, "at 24° from [10−1]": "over 50"}, "electron_density_of_states_mass_mₑ": 14, "effective_density_of_conduction_states_at_300_K_per_cm3": 1.2e+21, "conduction_bottom_at": "zone-boundary point k = (0.5, 0, 0)", "distance_to_the_next_conduction_band_eV": 0.08, "hole_mass_mₑ": "over 50", "hole_masses_by_direction_mₑ": {"at 9° from [101]": "over 50", "at 28° from the normal to the bc plane": "over 50", "at 21° from the normal to the ac plane": "over 50"}, "hole_density_of_states_mass_mₑ": 20, "effective_density_of_valence_states_at_300_K_per_cm3": 2.2e+21, "valence_top_at": "zone-boundary point k = (0.5, 0.5, 0.5)", "distance_to_the_next_valence_band_eV": 0.0}, "structure": {"cell": {"a": 6.496, "b": 9.313, "c": 9.881, "alpha": 71.57, "beta": 83.46, "gamma": 80.26}, "sites": [["Re", "2i", 0.0467, 0.0869, 0.3368], ["H", "2i", 0.0391, 0.4668, 0.6898], ["H", "2i", 0.1469, 0.795, 0.22], ["H", "2i", 0.1462, 0.306, 0.8268], ["H", "2i", 0.1251, 0.6937, 0.4067], ["H", "2i", 0.2715, 0.3871, 0.5062], ["H", "2i", 0.3798, 0.1173, 0.5404], ["H", "2i", 0.4041, 0.0811, 0.7264], ["H", "2i", 0.4411, 0.3472, 0.6457], ["C", "2i", 0.0391, 0.7505, 0.3106], ["C", "2i", 0.1072, 0.347, 0.7152], ["C", "2i", 0.2347, 0.8038, 0.7695], ["C", "2i", 0.2892, 0.8356, 0.8883], ["C", "2i", 0.2991, 0.3196, 0.6167], ["C", "2i", 0.3155, 0.1505, 0.6346], ["C", "2i", 0.3665, 0.6882, 0.7289], ["C", "2i", 0.4035, 0.3516, 0.0854], ["C", "2i", 0.4578, 0.3908, 0.1995], ["C", "2i", 0.4675, 0.7613, 0.9598], ["O", "2i", 0.0994, 0.1181, 0.6644], ["O", "2i", 0.1041, 0.2542, 0.3467], ["O", "2i", 0.178, 0.9426, 0.4843], ["O", "2i", 0.1875, 0.0629, 0.188], ["F", "2i", 0.1726, 0.9418, 0.9391], ["F", "2i", 0.2299, 0.4222, 0.0203], ["F", "2i", 0.3259, 0.6445, 0.6193], ["F", "2i", 0.342, 0.5062, 0.2378], ["F", "2i", 0.4841, 0.201, 0.9296]], "relaxed_in": "r²SCAN+rVV10", "starting_structure": "a measured one from the Crystallography Open Database"}, "ground_state": {"method": "r²SCAN+rVV10", "program": "dft", "energy_above_hull_meV_per_atom": 353, "magnetic_order": "none"}, "notes_on_the_results": {"notes": ["Electrons, whose edge lies at the zone-boundary point k = (0.5, 0, 0): 11.7 mₑ at 16° from the normal to the ac plane, 30.6 at 14° from [101] and 97 at 24° from [10−1], with a harmonic mean of 23.4. Their density-of-states mass, with all bands and valleys, is 13.5 mₑ. At the edge's own wavevector, the next band lies 0.17 eV higher. Among the states within 0.1 eV of the edge, that vertical distance falls to about 0.08 eV.", "Holes, whose edge lies at the zone-boundary point k = (0.5, 0.5, 0.5): 62 mₑ at 9° from [101], 99 at 28° from the normal to the bc plane and 140 at 21° from the normal to the ac plane, with a harmonic mean of 89. Their density-of-states mass, with all bands and valleys, is 19.8 mₑ. At the edge's own wavevector, the next band lies 0.06 eV lower. Among the states within 0.1 eV of the edge, that vertical distance falls to zero.", "HSE06 puts the conduction bottom at zone-boundary point k = (0, 0, 0.5), so the electrons' masses may differ from these.", "A check of the slopes at some points suggests that the interpolation makes the holes about 8% too heavy.", "The remaining notes are on the crystal's structure and ground state.", "Its volume ends 6% smaller than in the measured structure from which it began. The calculation leaves out thermal and zero-point expansion."], "on_the_method": {"known_error": "We have no test on crystals of molecules or on bands as narrow as its electrons' and holes', whose masses depend strongly on the functional, and whose real carriers often hop as small polarons."}}, "run_times": {"this_property": ["r²SCAN+rVV10 single point with band energies, 4 runs (56 atoms, 18 k-points): from 27 s (bands at 58 k-points) to 2.0 min (bands at 320 k-points) on 16 vCPUs (Intel Xeon), summing to 5.0 min.", "BoltzTraP2, band interpolation and Boltzmann transport (56 atoms, 7 bands, 201 irreducible k-points): 4 s on 4 vCPUs (AMD EPYC).", "Together these used 81 vCPU-minutes."]}}